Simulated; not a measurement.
{"formula": "Ga2ThCl6", "space_group": "P2_1/c", "property": "electric field gradients and quadrupole couplings", "method": {"name": "r²SCAN+rVV10", "program": "dft", "known_error": "In our tests on 74 crystals, 83 quadrupole couplings of various elements lay typically 10% from the measured ones, and within 25% four times in five, though small ones can be far off."}, "notes": ["The gradients are for atoms at rest. Vzz is the tensor's principal value of largest size. A coupling is the size of eQVzz/h, for the isotope's tabulated quadrupole moment Q (Stone, IAEA, INDC(NDS)-0833, 2021). A site's number counts its element's sites in the structure's order.", "Spin–orbit coupling is left out, which can move the gradients at and beside Th. In our tests it moved some heavy elements' by next to nothing, and Bi's in Bi₂Se₃ by over half.", "We haven't compared a gradient at Th with measurement, so the known error doesn't cover it.", "The remaining notes are on the crystal's structure and ground state.", "The gap of a halide in r²SCAN+rVV10 is typically 25 to 35% too narrow, by our tests."], "caution": "Some of these results are doubtful; see the notes after them.", "values": {"sites": {"Ga": {"Vzz_1e21_V_per_m2": -0.62, "asymmetry": 0.56, "isotope": "69Ga", "quadrupole_coupling_size_MHz": 2.56, "highest_NQR_line_MHz": 1.35}, "Th": {"Vzz_1e21_V_per_m2": 21.8, "asymmetry": 0.41, "isotope": "229Th", "quadrupole_coupling_size_MHz": 1641, "highest_NQR_line_MHz": 477}, "Cl1": {"Vzz_1e21_V_per_m2": -3.1, "asymmetry": 0.32, "Vzz_axis": "at 78° to its shortest bond (to Th)", "isotope": "35Cl", "quadrupole_coupling_size_MHz": 6.12, "highest_NQR_line_MHz": 3.11}, "Cl2": {"Vzz_1e21_V_per_m2": 4.53, "asymmetry": 0.8, "Vzz_axis": "at 17° to its shortest bond (to Th)", "isotope": "35Cl", "quadrupole_coupling_size_MHz": 8.95, "highest_NQR_line_MHz": 4.93}, "Cl3": {"Vzz_1e21_V_per_m2": 1.95, "asymmetry": 0.49, "Vzz_axis": "at 45° to its shortest bond (to Th)", "isotope": "35Cl", "quadrupole_coupling_size_MHz": 3.85, "highest_NQR_line_MHz": 2.0}}}, "structure": {"cell": {"a": 7.352, "b": 5.693, "c": 14.472, "beta": 119.89}, "sites": [["Ga", "4e", 0.3305, 0.1028, 0.8301], ["Th", "2a", 0, 0, 0], ["Cl", "4e", 0.0905, 0.7485, 0.3692], ["Cl", "4e", 0.2623, 0.7547, 0.6712], ["Cl", "4e", 0.3479, 0.2428, 0.0431]], "relaxed_in": "r²SCAN+rVV10", "starting_structure": "a calculated one from the Alexandria database"}, "ground_state": {"method": "r²SCAN+rVV10", "program": "dft", "energy_above_hull_meV_per_atom": 129, "magnetic_order": "none"}, "notes_on_the_results": {"notes": ["By Löwdin's projections, Cl1's p orbital along the axis of Vzz holds 1.84 electrons, and the two across it 1.76 each on average; Cl2's p orbital along the axis of Vzz holds 1.70 electrons, and the two across it 1.83 each on average; Cl3's p orbital along the axis of Vzz holds 1.75 electrons, and the two across it 1.80 each on average. These counts move charge from anions to cations, so they compare only between sites with like neighbours, and to about 0.03 electron. In our tests an imbalance of under 0.2 electron followed the gradient poorly.", "Where the asymmetry is near 1, Vzz's sign and axis say little.", "The remaining notes are on the crystal's structure and ground state.", "The crystal's relaxation moved far from the starting structure."]}, "run_times": {"this_property": ["r²SCAN+rVV10 single point with electric field gradients (18 atoms, 80 k-points): 15 s on 16 vCPUs (Intel Xeon).", "r²SCAN+rVV10 single point (18 atoms, 80 k-points): 15 s on 16 vCPUs (Intel Xeon).", "Together these used 8.0 vCPU-minutes."]}}